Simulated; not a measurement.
{"formula": "TaPd6Cu3", "space_group": "P2_1/m", "property": "orbital make-up of the electronic states", "method": {"name": "r²SCAN, with Löwdin's projections of the states", "program": "our DFT code", "known_error": "In our tests on 61 crystals, our DFT code and VASP agreed within 0.05 eV on a centre and 1 point on a share nine times in ten, but another choice of orbitals often changes a share by 10 to 60% of itself, and typically moves a centre by 0.1 eV, or by 0.3 for an early metal's d and 0.7 for a metal's p."}, "notes": ["Our DFT code projects the states on free atoms' orbitals, made orthogonal by Löwdin's method, and our own script averages over energy, so counts and shares are approximate.", "A shell's centre is the mean energy of the middle 80% of its filled states, over all its element's atoms, and its marks are the means around their 10% and 90% points. Its count includes its share of the bonds, so a formally empty shell has one too.", "Energies are from the Fermi level, and states are counted down to −12 eV, or −17 for Ta 5d. A shell may have gaps between its marks, so its centre is a mean and needn't be a level. Weight in a distant band can pull a mark far out, and the centre too.", "Densities of states are of both spins, and are converged to about 5%, except beside narrow peaks and in dips. Those at the Fermi level are averaged over about 0.1 eV, so beside a steep edge they take in its tail.", "The rest of the states lies in shells that aren't named, such as most elements' outer s, or in no orbital, as between the atoms. Most metals' empty p shells aren't projected on, so their neighbours' counts and shares take in part of that weight.", "These states are calculated without spin–orbit coupling, which would split Ta 5d."], "structure": {"cell": {"a": 8.078, "b": 4.018, "c": 8.825, "beta": 96.8}, "sites": [["Ta", "2e", 0.0656, 0.25, 0.3786], ["Pd", "2e", 0.1534, 0.25, 0.7007], ["Pd", "2e", 0.3724, 0.25, 0.3116], ["Pd", "2e", 0.5402, 0.25, 0.8989], ["Pd", "2e", 0.7466, 0.25, 0.4845], ["Pd", "2e", 0.8427, 0.25, 0.7894], ["Pd", "2e", 0.9402, 0.25, 0.0948], ["Cu", "2e", 0.2546, 0.25, 0.01], ["Cu", "2e", 0.4493, 0.25, 0.6046], ["Cu", "2e", 0.6508, 0.25, 0.1875]], "relaxed_in": "r²SCAN", "starting_structure": "a calculated one from the Alexandria database"}, "values": {"filled_shells": {"Ta 5d": {"electrons_per_atom": 3.6, "centre_eV": -3.61, "lower_mark_eV": -5.6, "upper_mark_eV": -0.7}, "Pd 4d": {"electrons_per_atom": 9.3, "centre_eV": -3.22, "lower_mark_eV": -5.2, "upper_mark_eV": -1.1}, "Cu 3d": {"electrons_per_atom": 9.8, "centre_eV": -2.21, "lower_mark_eV": -3.9, "upper_mark_eV": -1.1}}, "states_at_the_fermi_level_per_eV_per_atom": 0.39, "mean_states_per_eV_per_atom_in_ranges_from_the_fermi_level": {"−1.5 to 0 eV": 1.23, "−0.3 to 0 eV": 0.37, "0 to 0.3 eV": 0.44, "0 to 1.5 eV": 0.44}, "shares_at_the_fermi_level_percent": {"Pd 4d": 37, "Ta 5d": 22, "Cu 3d": 11, "the rest": 30}, "states_at_the_fermi_level_per_eV_per_atom_of_its_element": {"Ta 5d": 0.84, "Pd 4d": 0.24, "Cu 3d": 0.15}}, "ground_state": {"method": "r²SCAN", "program": "our DFT code", "energy_above_hull_meV_per_atom": 41, "magnetic_order": "none"}, "notes_on_the_results": {"notes": ["Within 1.5 eV of the Fermi level the density of states, per eV and atom and averaged over about 0.1 eV, is highest (2.57) at −1.45 eV. Within 1.5 eV of the Fermi level it is lowest (0.35) at −0.15 eV."]}, "run_times": {"this_property": ["Our DFT code, r²SCAN single point with density of states (20 atoms, 180 k-points, 1,024-point k-mesh for the density of states): 3.5 min on 16 vCPUs (Intel Xeon)."]}}